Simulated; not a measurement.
{"material": "amorphous Cu₅₀Zr₂₉Au₁₁Si₁₀", "family": "amorphous metals", "design": {"base": "Cu", "second": "Zr", "second_percent": 29, "third": "Au", "third_percent": 11, "fourth": "Si", "fourth_percent": 10}, "nominal_atomic_percent": {"Au": 11.0, "Cu": 50.0, "Si": 10.0, "Zr": 29.0}, "method": "The learned potential PET-MAD-S 1.6 cooled 6 melts of about 100 atoms (starting temperature 2100 to 2300 K) at 23 to 25 K/ps, with its pressure corrected to DFT's, to 45% of their starting temperature, and then to 300 K in a few ps. r²SCAN then relaxed each glass's atoms and volume at 0 K. So fast a quench leaves more disorder than a real glass has, and the composition may really crystallise or unmix. VASP then calculated the cells in r²SCAN at one k-point, without spin. A cell counts as relaxed if no force is over 0.15 eV/Å. For the moduli, our DFT code relaxed the atoms of each cell further, to a tolerance of 0.01 eV/Å, in r²SCAN at one k-point, at VASP's volume and with spin treated as in VASP. In the cells that gave moduli, atoms moved by up to 0.54 Å, so some of the moduli are of a slightly different structure from the other values'. Our DFT code then relaxed the atoms again under each of six strains, at ±1%. A cell gives no moduli if an atom then moves by over 0.15 Å. The cells that stay elastic may be stiffer than the others. One k-point is coarse for a metal, so a finer mesh could move the moduli either way. The moduli are Voigt's averages, an upper bound. Neighbours are counted within the mean of their solid-angle shells, and their means are over the atoms. The mean bond length averages each kind of bond's median. In the list of neighbours alone, the pairs of Zr with any metal are instead counted up to the first minimum in each pair's radial distribution function, pooled over our metallic glasses: 3.92 Å for Au–Zr, 3.82 Å for Cu–Zr and 4.18 Å for Zr–Zr. Those minima are broad, and cutoffs that were 0.1 Å shorter would lower the count around Zr by 2%. The longest of those pairs needn't touch. The solid-angle shells leave out a large atom's furthest neighbours, so the mean coordination number is under this list's average of 12.8, and the mean bond length is shorter than it would be over this list's pairs. Counts up to those minima weren't in the check against measurements. The formation energy is from the elements' crystals and molecules, whose runs had their own cutoff and k-meshes, with no correction.", "check_against_measurements": {"summary": "Against measurements on amorphous metals, this method's mean error, and its root-mean-square error in a change, were: density 3% high and 9% (31 cases); Young's modulus 9% low and 17% (58 cases, and 2 with no value). Over amorphous materials of all sorts, they were 1% high and 2% for 50 bond lengths, and 1% high and 13% for 53 coordination numbers. No formation energy or thermal conductivity was compared. Magnetisations were compared almost only for alloys rich in Fe, Co and Ni. The spins start parallel, so a dilute alloy can keep a moment here and really be no ferromagnet, as Co₄₅Y₅₅ did, with 0.12 T. Moduli for which DFT relaxed the atoms under strain, as here, weren't compared with measurements. In those that were, a learned potential proposed how the atoms shift, which relaxes them less fully, and so gives stiffer values. So this record's method is probably further below measured moduli, on average, than that comparison shows.", "properties": {"density": {"bar": "missed, with an error in a change of 9%, against a bar of 5.5% and 80% for predicting no change", "least_change_taken_as_resolved": "10%"}, "Young's modulus": {"bar": "unchecked", "least_change_taken_as_resolved": "22%"}}}, "caution": "Some of these results are doubtful; see the notes after them.", "density_g_per_cm3": {"mean": 8.739, "standard_error": 0.016, "cells": 6}, "youngs_modulus_gpa": {"mean": 91.804, "standard_error": 4.556, "cells": 4}, "mean_coordination": {"mean": 11.823, "standard_error": 0.069, "cells": 6}, "mean_bond_length_angstrom": {"mean": 2.788, "standard_error": 0.004, "cells": 6}, "formation_energy_ev_per_atom": {"mean": -0.241, "standard_error": 0.005, "cells": 6}, "reuss_lower_bound_on_youngs_modulus_gpa": 84.221, "neighbours": {"Au": {"Au": {"number": 1.061, "median_distance_angstrom": 2.918}, "Cu": {"number": 4.773, "median_distance_angstrom": 2.722}, "Si": {"number": 0.515, "median_distance_angstrom": 2.694}, "Zr": {"number": 5.333, "median_distance_angstrom": 2.934}}, "Cu": {"Au": {"number": 1.05, "median_distance_angstrom": 2.722}, "Cu": {"number": 5.187, "median_distance_angstrom": 2.559}, "Si": {"number": 0.923, "median_distance_angstrom": 2.473}, "Zr": {"number": 4.367, "median_distance_angstrom": 2.88}}, "Si": {"Au": {"number": 0.567, "median_distance_angstrom": 2.694}, "Cu": {"number": 4.617, "median_distance_angstrom": 2.473}, "Si": {"number": 0.1, "median_distance_angstrom": 2.988}, "Zr": {"number": 5.133, "median_distance_angstrom": 2.843}}, "Zr": {"Au": {"number": 2.023, "median_distance_angstrom": 2.934}, "Cu": {"number": 7.529, "median_distance_angstrom": 2.88}, "Si": {"number": 1.77, "median_distance_angstrom": 2.843}, "Zr": {"number": 4.989, "median_distance_angstrom": 3.492}}}, "notes_on_the_results": {"remarks": ["Cell 2 gave no elastic constants. An atom moved by over 0.15 Å under a strain of 1%, which doesn't count as elastic.", "Cell 4 gave no elastic constants. An atom moved by over 0.15 Å under a strain of 1%, which doesn't count as elastic.", "For Si–Si, over half of the pairs counted lie more than 0.4 Å beyond the sum of their covalent radii, so the figures may take in near contacts as well as bonds."]}, "run_times": ["tight r²SCAN relaxation in our DFT code, 6 runs (98 to 102 atoms): 39 to 103 s each on 16 vCPUs (AMD EPYC, Intel Xeon).", "r²SCAN relaxations in our DFT code at a strain of each sign, 28 runs (98 to 102 atoms): 64 to 137 s each on 16 vCPUs (AMD EPYC, Intel Xeon)."]}